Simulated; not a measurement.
{"formula": "Y3Pd7P4", "space_group": "C2/m", "property": "electric field gradients and quadrupole couplings", "method": {"name": "r²SCAN", "program": "dft", "known_error": "In our tests on 74 crystals, 83 quadrupole couplings of various elements lay typically 10% from the measured ones, and within 25% four times in five, though small ones can be far off."}, "notes": ["The gradients are for atoms at rest. Vzz is the tensor's principal value of largest size. A site's number counts its element's sites in the structure's order."], "caution": "Some of these results are doubtful; see the notes after them.", "structure": {"cell": {"a": 15.323, "b": 3.99, "c": 9.372, "beta": 125.64}, "sites": [["Y", "2a", 0, 0, 0], ["Y", "4i", 0.3196, 0, 0.3233], ["Pd", "2c", 0, 0, 0.5], ["Pd", "4i", 0.1671, 0, 0.4187], ["Pd", "4i", 0.3045, 0, 0.9697], ["Pd", "4i", 0.4906, 0, 0.7164], ["P", "4i", 0.1058, 0, 0.8191], ["P", "4i", 0.3409, 0, 0.7464]], "relaxed_in": "r²SCAN", "starting_structure": "a calculated one from the Alexandria database"}, "values": {"sites": {"Y1": {"Vzz_1e21_V_per_m2": -3.32, "asymmetry": 0.5}, "Y2": {"Vzz_1e21_V_per_m2": 2.02, "asymmetry": 0.55}, "Pd1": {"Vzz_1e21_V_per_m2": null}, "Pd2": {"Vzz_1e21_V_per_m2": null}, "Pd3": {"Vzz_1e21_V_per_m2": null}, "Pd4": {"Vzz_1e21_V_per_m2": null}, "P1": {"Vzz_1e21_V_per_m2": -3.93, "asymmetry": 0.48, "Vzz_axis": "at 43° to its shortest bond (to Pd)"}, "P2": {"Vzz_1e21_V_per_m2": 3.1, "asymmetry": 0.14, "Vzz_axis": "at 16° to its shortest bond (to Pd)"}}}, "ground_state": {"method": "r²SCAN", "program": "dft", "energy_above_hull_meV_per_atom": 13, "magnetic_order": "none"}, "notes_on_the_results": {"notes": ["In 10²¹ V/m², Vzz comes out as −7.6 (asymmetry 0.18) at Pd1, +3.91 (asymmetry 0.28) at Pd2, −2.87 (asymmetry 0.40) at Pd3 and −3.8 (asymmetry 0.68) at Pd4. That isn't given as a value, since it's what is left of large parts that cancel, on which our codes have disagreed.", "By Löwdin's projections, P1's p orbital along the axis of Vzz holds 1.33 electrons, and the two across it 1.23 each on average; P2's p orbital along the axis of Vzz holds 1.25 electrons, and the two across it 1.33 each on average. These counts move charge from anions to cations, so they compare only between sites with like neighbours, and to about 0.03 electron. In our tests an imbalance of under 0.2 electron followed the gradient poorly.", "At Y1 and Y2, a coarser mesh of k-points may change the gradient by up to a quarter, or by 0.04 × 10²¹ V/m² where it is small."]}, "run_times": {"this_property": ["r²SCAN single point with electric field gradients, 2 runs (14 atoms): 25 s (432 k-points) and 29 s (882 k-points) on 16 vCPUs.", "r²SCAN single point (14 atoms, 432 k-points): 29 s on 16 vCPUs (AMD EPYC).", "Together these used 22 vCPU-minutes."]}}